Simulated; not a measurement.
{"formula": "CuGeF5", "space_group": "Immm", "property": "magnetic ground state among collinear orders", "method": {"name": "r²SCAN", "program": "dft", "known_error": "On insulators without a U in our tests, it told rightly whether a magnet has a net moment or is an antiferromagnet in 124 of 135, missed measured ordered moments by 0.4 μB on average, and gave an order to 9 of 22 that really have none. Its competing phases and elements may have used any of our builds. Put on one zero, their energies agreed within 0.13 meV per atom in nine of ten, but about one magnetic run in fifty ended in another state."}, "notes": ["r²SCAN puts Cu's and Ag's filled d levels too high, so such a compound's gap is typically 1 to 2 eV too narrow, and can close."], "values": {"magnetic_order": "none", "kind_of_order_is_decided_in_this_method": true, "net_moment_μB_per_formula_unit": 0.0}, "structure": {"cell": {"a": 3.782, "b": 6.411, "c": 7.556}, "sites": [["Cu", "2a", 0, 0, 0], ["Ge", "2c", 0.5, 0.5, 0], ["F", "2d", 0.5, 0, 0.5], ["F", "4h", 0, 0.2775, 0.5], ["F", "4i", 0, 0, 0.264]], "relaxed_in": "r²SCAN", "starting_structure": "a calculated one from the Alexandria database"}, "ground_state": {"method": "r²SCAN", "program": "dft", "energy_above_hull_meV_per_atom": 90}, "notes_on_the_results": {"notes": ["No lower state came from starting with parallel or opposed spins."]}}